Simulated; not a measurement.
{"material": "amorphous Ge₂₈Sb₁₉Se₂₇Te₂₆", "nominal_atomic_percent": {"Ge": 28.0, "Sb": 19.0, "Se": 27.0, "Te": 26.0}, "how_its_cells_were_made": "A learned potential (a NEP) cooled 6 melts of about 100 atoms (starting temperature 1200 K) at 0.7 to 2.1 K/ps, under 0.3 GPa, and another, PET-MAD, annealed them. VASP, in r²SCAN+rVV10 without spin, then relaxed each glass's atoms and volume at 0 K. The melts were cooled under a load, which was chosen to bring six trial glasses near their measured densities. So fast a quench leaves more disorder than a real glass has, and the composition may really crystallise or unmix.", "cell": "Number 3 of 6. One cell's values scatter about the glass's.", "atoms_in_the_cell": {"Ge": 27, "Sb": 18, "Se": 26, "Te": 25}, "structure": {"method": "A learned potential's quench, last relaxed in r²SCAN+rVV10 by our DFT code.", "cubic_cell_side_angstrom": 14.186, "positions_angstrom": {"Ge": [[13.46, 11.01, 12.5], [11.34, 2.63, 12.74], [7.85, 1.51, 13.83], [2.42, 3.01, 3.93], [3.53, 6.23, 6.07], [6.25, 9.22, 10.61], [1.03, 4.43, 13.38], [10.23, 10.62, 2.54], [11.41, 8.41, 3.01], [7.67, 12.71, 3.08], [7.88, 4.33, 10.66], [8.23, 9.29, 13.94], [2.32, 9.4, 4.38], [2.98, 10.98, 0.03], [12.08, 13.59, 9.77], [3.74, 11.44, 3.75], [2.56, 5.05, 1.04], [13.59, 0.69, 4.51], [3.71, 11.54, 11.89], [12.21, 7.55, 13.96], [13.17, 3.35, 6.76], [7.69, 7.09, 10.79], [11.29, 8.58, 5.55], [10.2, 13.37, 12.5], [5.65, 0.48, 9.39], [8.06, 7.06, 3.01], [12.88, 3.89, 2.47]], "Sb": [[9.73, 11.27, 10.7], [1.82, 2.91, 9.87], [1.3, 6.35, 7.67], [4.54, 3.03, 12.64], [4.74, 0.5, 5.37], [11.29, 12.42, 5.45], [5.57, 9.1, 6.77], [6.89, 4.02, 6.64], [11.39, 7.18, 8.25], [12.56, 5.48, 10.34], [4.23, 7.15, 0.63], [11.21, 0.2, 1.63], [3.62, 0.04, 1.31], [1.45, 5.65, 11.02], [10.12, 5.2, 5.06], [13.98, 8.83, 8.38], [8.11, 3.35, 4.08], [1.41, 12.17, 8.47]], "Se": [[7.75, 7.12, 13.25], [3.07, 9.88, 6.74], [9.64, 10.39, 5.37], [4.82, 11.8, 1.47], [7.01, 4.01, 13.0], [13.35, 9.83, 6.04], [13.04, 4.68, 0.07], [4.04, 3.23, 1.4], [13.86, 1.62, 2.16], [12.33, 14.0, 13.42], [10.22, 6.53, 2.12], [13.65, 13.77, 7.86], [9.68, 8.34, 9.91], [13.37, 5.72, 6.27], [13.44, 8.19, 1.89], [12.32, 11.05, 10.21], [1.32, 12.52, 0.58], [0.93, 2.23, 5.91], [4.99, 6.81, 7.95], [2.29, 8.88, 0.91], [2.52, 13.49, 4.0], [8.3, 7.16, 5.36], [8.9, 13.25, 0.37], [9.43, 13.96, 4.31], [6.45, 10.64, 8.73], [4.09, 3.94, 5.57]], "Te": [[1.3, 12.62, 11.33], [10.03, 2.85, 0.93], [7.16, 9.35, 2.18], [4.16, 6.29, 11.95], [9.66, 13.06, 8.54], [5.07, 0.19, 12.8], [1.35, 1.97, 12.53], [4.86, 3.11, 9.73], [11.34, 2.1, 5.47], [4.33, 7.61, 3.95], [12.64, 11.82, 2.96], [6.81, 10.97, 12.54], [1.11, 5.27, 3.23], [9.11, 1.37, 11.39], [6.63, 5.03, 2.37], [7.14, 1.21, 7.1], [5.91, 12.09, 5.29], [12.81, 2.84, 9.33], [6.21, 0.87, 2.67], [10.3, 5.14, 11.95], [10.73, 10.07, 13.94], [3.62, 9.06, 10.81], [9.53, 4.53, 7.79], [14.11, 8.38, 12.14], [3.23, 0.16, 8.06]]}}, "density": {"method": "The volume that VASP's r²SCAN+rVV10 gave after the learned potential's quench.", "known_error": "It was about 4% under the measured density in 32 chalcogenide glasses and films.", "g_per_cm3": 5.47}, "thermal_conductivity": {"method": "Calculated by the harmonic theory of Allen and Feldman, in r²SCAN+rVV10 without spin, by our plane-wave PAW DFT code. That relaxed the cell's atoms again at its volume, to 0.003 eV/Å, and found its force constants by perturbation theory, at 300 eV and Γ. They were interpolated to 4×4×4 wavevectors. The long-ranged forces of the Born charges are left out in this cell, where the filled and empty levels at that k-point, which may be a defect's, lie within 0.5 eV, and the levels there are smeared by 0.05 eV. A mode's diffusivity sums its couplings to the others by the heat flux, and we gave that sum's delta function a Gaussian's standard deviation of 0.34 meV, which is four spacings of the lower half of the modes. The modes have Bose–Einstein statistics, and the structure is frozen at every temperature. Anharmonicity, the long free paths of sound waves, any electrons' heat and a film's interfaces are left out.", "known_error": "It usually reads low, and it failed its check on changes. For about 35 chalcogenide glasses and films at room temperature, it gave a median of about 0.75 of the measured value, and 0.6 to 1.15 for eight in ten. Most bulk selenides read about 0.7, as did Ge₂Sb₂Te₅, the best-measured film, while one laboratory's films and two Te-rich glasses mostly read high. It followed the changes among bulk Ge–Ga–Se glasses, but among like tellurides it did worse than assuming none. Other temperatures are unchecked, and many such glasses soften or crystallise below 600 K.", "at_300_k_w_per_m_k": 0.177, "along_x_y_and_z_at_300_k_w_per_m_k": [0.166, 0.186, 0.179], "by_temperature_w_per_m_k": {"100 K": 0.164, "150 K": 0.172, "200 K": 0.175, "250 K": 0.176, "300 K": 0.177, "400 K": 0.178, "500 K": 0.178, "600 K": 0.178}}, "notes_on_the_results": {"remarks": ["1 of the 6 melts showed Bragg peaks at first, and ended amorphous only when cooled again, faster."]}, "run_times": ["r²SCAN+rVV10 relaxation, perturbation theory and Allen–Feldman sums in our DFT code (96 atoms): 860 s on 16 vCPUs (AMD EPYC)."]}